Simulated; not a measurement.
{"material": "TiSi₂ on GaSb(001)", "family": "semiconductors under one contact", "design": {"semiconductor": "GaSb", "face": "(001)", "contact": "TiSi2"}, "name": "TiSi₂ on GaSb(001)", "semiconductor": "GaSb", "semiconductor_face": "(001)", "contact": "TiSi2", "contact_structure": "C54", "contact_space_group": "Fddd", "spin": "none, so any magnetic order is left out", "terminating_element": null, "segregated_element": null, "method": "Periodic cells of alternating semiconductor and contact, each with two interfaces and its own orientation of the contact, which takes the strain. The learned potential PET-MAD chose each cell's endings and arrangement. Our DFT code then relaxed all but the semiconductor's middle in r²SCAN (PAW, 480 eV). A barrier joins r²SCAN's Fermi level to the bulk's HSE06 band edges through the electrostatic potential in that middle, with spin–orbit coupling in the valence edge. It and the interface energy are means of the cell's two interfaces. The interface energy is against the bulk semiconductor and the strained contact, whose strain energy is the learned potential's, at the chemical potentials given, which are in the middle of any range that is left free, and against the pure element for any added atoms. That with no reservoir has each cell at the potentials that favour it least, of those that the two crystals allow. A relaxation has settled once its forces are under 0.12 eV/Å and the next step promises under 0.03 eV, or once they are under 0.35 eV/Å and two steps have gained under 0.03 eV.", "check_against_measurements": {"summary": "The calculated electron barriers were compared with 84 published values, for cleanly laid metals and a few silicides on 16 semiconductors, and their difference between two semiconductors under one contact was 0.42 eV off (root mean square), or 0.38 eV without two partly finished cases. Diamond, SiC, GaN and ZnO were then set aside, as their barriers had been 0.6 to 1.2 eV off in separate checks of changing the contact, and on the other eleven it was 0.30 eV off, against 0.58 eV for predicting none, with barriers that were 0.16 eV too low on average, and nearly 0.4 eV on ZnS, ZnTe and CdTe. The difference between two contacts on one III–V crystal was worse than predicting none, and so was that between two nitrides or other such compounds on Si or Ge. On Ge, counting a later comparison, six of the seven contacts that were calculated under 0.35 eV measure 0.49 to 0.60. The ordered alloys, InAs, GaSb, AlSb, AlP, BP, BAs, BeTe, CdSe, the polar faces of CdS, compound contacts on any of these but Si and Ge, hole barriers, interface energies and the effect of changing the face are unchecked.", "properties": {"electron barrier": {"bar": "missed, with an error in a change of 0.42 eV, against a bar of 0.40 and 1.50 for predicting no change, once two partly finished cases are counted", "least_change_taken_as_resolved": "0.45 eV"}}, "failed": {"a barrier's change between two contacts on one III–V crystal": "an error in a change of 0.22 eV, against a bar of 0.40 and 0.17 for predicting no change", "a barrier's change between two nitrides or other such compounds on Si or Ge": "an error in a change of 0.36 eV, against a bar of 0.40 and 0.26 for predicting no change"}}, "notes": ["every interface is clean and at 0 K; the search lets the outer 3 to 4 Å of each crystal mix, which for a reactive metal can take up most or all of the contact, as that may be only 11 Å thick", "the search is short and can miss the lowest arrangement, and the barriers have no image lowering or band bending", "the k-mesh is shifted to leave out the zone's centre, so states at a band's very edge aren't sampled; a negative barrier means that the Fermi level lies in the band, and its size is rough", "VASP supplied the band edges' small steps from the k-mesh to the true extrema, and the spin–orbit shift"], "caution": "Some of these results are doubtful; see the notes after them.", "electron_barrier_eV": 0.33, "hole_barrier_eV": 0.2, "hse06_band_gap_eV": 0.54, "interface_energy_J_per_m2": 1.24, "interface_energy_with_no_reservoir_J_per_m2": 1.64, "values_are": "means over the cells", "cells_without_a_result": 0, "barrier_standard_error_eV": 0.08, "barrier_standard_error_is": "from the 0.14 eV by which such a contact's cells usually scatter", "chemical_potentials_against_the_elements_eV": {"Ga": -0.23, "Sb": -0.23, "Ti": -0.79, "Si": -0.4}, "cells": [{"contact_face": "(113)", "contact_strains_percent": [4.0, 1.0], "area_angstrom2": 75.2, "formula": "Ga31Sb32Si41Ti25", "electron_barrier_eV": 0.27, "hole_barrier_eV": 0.27, "interface_energy_J_per_m2": 1.25, "rough_electron_barriers_at_the_semiconductors_upper_and_lower_faces_from_the_field_in_its_middle_eV": [0.39, 0.14], "k_mesh": [4, 4, 1], "largest_force_eV_per_angstrom": 0.088, "relaxation_settled": true, "thickest_mixed_layer_angstrom": 0.3, "contact_atoms": 66, "contact_atoms_over_3.6_angstrom_from_the_semiconductors": 39, "structure_from_the_learned_potential": {"lattice_angstrom": [[-8.672, 0.0, 0.0], [-4.336, -8.672, 0.0], [-1.794, 3.036, 37.029]], "species": ["Ti", "Ti", "Ti", "Ti", "Si", "Si", "Si", "Si", "Si", "Si", "Si", "Si", "Ti", "Ti", "Ti", "Ti", "Si", "Ga", "Ga", "Ti", "Ga", "Sb", "Sb", "Sb", "Sb", "Ga", "Ga", "Ga", "Ga", "Sb", "Sb", "Sb", "Sb", "Ga", "Ga", "Ga", "Ga", "Sb", "Sb", "Sb", "Sb", "Ga", "Ga", "Ga", "Ga", "Sb", "Sb", "Sb", "Sb", "Ga", "Ga", "Ga", "Ga", "Sb", "Sb", "Sb", "Sb", "Ga", "Ga", "Ga", "Ga", "Sb", "Sb", "Sb", "Sb", "Ga", "Ga", "Ga", "Ga", "Sb", "Sb", "Sb", "Sb", "Ga", "Ga", "Ga", "Ga", "Sb", "Sb", "Sb", "Sb", "Ti", "Ti", "Ti", "Ti", "Si", "Si", "Si", "Si", "Si", "Si", "Si", "Si", "Ti", "Ti", "Ti", "Ti", "Si", "Si", "Si", "Si", "Si", "Si", "Si", "Si", "Ti", "Ti", "Ti", "Ti", "Si", "Si", "Si", "Si", "Si", "Si", "Si", "Si", "Ti", "Ti", "Ti", "Ti", "Si", "Si", "Si", "Si", "Si", "Si", "Si", "Si"], "cartesian_positions_angstrom": [[-10.228, -5.566, -15.18], [-3.724, -1.246, -15.149], [-12.414, -7.983, -14.508], [-5.894, -3.604, -14.494], [-1.547, -2.902, -14.464], [-7.992, -7.278, -14.387], [-3.887, -5.249, -13.868], [-5.99, -0.912, -13.848], [-1.584, -0.367, -13.62], [-8.084, -4.567, -13.616], [-10.21, -7.187, -13.188], [-3.632, -2.653, -13.084], [-8.231, -1.987, -12.916], [-6.017, -6.454, -12.65], [-10.405, -4.52, -12.501], [-3.82, -0.09, -12.336], [-3.505, -6.816, -11.949], [-5.819, -2.2, -11.691], [-8.541, -6.178, -11.682], [-4.217, -4.409, -11.392], [-1.782, -2.04, -11.367], [-6.657, -4.471, -10.266], [-10.967, -8.657, -10.202], [-6.506, -8.41, -10.053], [-10.653, -4.357, -9.779], [-8.759, -8.658, -8.569], [-4.41, -4.372, -8.508], [-8.658, -0.012, -8.467], [-8.51, -4.345, -8.256], [-4.34, -6.508, -6.918], [-8.664, -6.571, -6.884], [-8.655, -2.127, -6.876], [-4.36, -2.167, -6.974], [-6.504, -2.168, -5.366], [-2.168, -2.168, -5.366], [-6.504, -6.504, -5.366], [-10.84, -6.504, -5.366], [-6.504, 0.0, -3.833], [-2.168, 0.0, -3.833], [-6.504, -4.336, -3.833], [-10.84, -4.336, -3.833], [-4.336, -4.336, -2.3], [-8.672, -4.336, -2.3], [0.0, 0.0, -2.3], [-4.336, 0.0, -2.3], [-4.336, -2.168, -0.766], [-8.672, -2.168, -0.766], [-4.336, -6.504, -0.766], [-8.672, -6.504, -0.766], [-10.84, -6.504, 0.766], [-6.504, -6.504, 0.766], [-6.504, -2.168, 0.766], [-2.168, -2.168, 0.766], [-10.84, -4.336, 2.3], [-6.504, -4.336, 2.3], [-6.504, 0.0, 2.3], [-2.168, 0.0, 2.3], [-4.336, 0.0, 3.833], [0.0, 0.0, 3.833], [-4.336, -4.336, 3.833], [-8.672, -4.336, 3.833], [-8.672, -6.504, 5.366], [-4.336, -6.504, 5.366], [-4.336, -2.168, 5.366], [-8.672, -2.168, 5.366], [-2.181, -2.202, 6.893], [-6.512, -2.144, 6.923], [-10.818, -6.531, 6.896], [-6.508, -6.486, 6.928], [-2.286, -4.382, 8.415], [-2.051, -0.027, 8.415], [-10.702, -8.66, 8.499], [-6.668, -4.292, 8.49], [-12.896, -8.536, 10.017], [-4.499, -4.353, 10.011], [-8.859, -4.145, 10.07], [-4.144, -0.069, 10.076], [-9.461, -6.487, 11.462], [-5.251, -6.55, 11.56], [-3.234, -2.484, 11.566], [-7.806, -1.807, 11.762], [-7.508, -8.368, 12.696], [-9.618, -3.934, 12.753], [-11.701, -6.44, 13.24], [-5.372, -2.058, 13.276], [-7.696, -5.685, 13.422], [-1.144, -1.272, 13.442], [-3.241, -3.819, 13.978], [-9.722, -8.121, 13.986], [-5.269, -7.551, 14.171], [-7.479, -3.271, 14.237], [-3.289, -1.212, 14.765], [-9.734, -5.528, 14.773], [-7.556, -0.499, 14.884], [-5.39, -4.834, 14.91], [-7.554, -7.198, 15.459], [-9.759, -2.86, 15.48], [-5.416, -2.11, 15.769], [-3.243, -6.442, 15.739], [-7.553, -4.554, 16.333], [-1.055, -0.2, 16.304], [-9.752, -8.167, 16.47], [-3.267, -3.844, 16.497], [-7.62, -1.899, 17.024], [-5.437, -6.238, 17.024], [-9.77, -5.483, 17.301], [-3.26, -1.15, 17.295], [-5.448, -3.553, 17.843], [-11.941, -7.886, 17.824], [-7.623, -7.128, 18.008], [-9.791, -2.802, 18.027], [-5.486, -0.86, 18.578], [-3.309, -5.206, 18.594], [-7.618, -4.552, 18.818], [-1.097, -0.216, 18.8], [-9.803, -6.955, 19.352], [-3.302, -2.627, 19.345], [-7.643, -1.88, 19.576], [-5.481, -6.197, 19.564], [-7.658, -8.604, 20.058], [-9.817, -4.255, 20.113], [-5.492, -3.501, 20.396], [-11.982, -7.862, 20.366], [-7.664, -5.896, 20.924], [-1.14, -1.597, 20.918], [-5.536, -0.888, 21.074], [-3.355, -5.218, 21.08], [-7.67, -3.29, 21.744], [-5.5, -7.637, 21.636]]}, "structure_relaxed_in_r2scan": {"lattice_angstrom": [[-8.672, 0.0, 0.0], [-4.336, -8.672, 0.0], [-1.866, 3.01, 37.048]], "species": ["Ti", "Ti", "Ti", "Ti", "Si", "Si", "Si", "Si", "Si", "Si", "Si", "Si", "Ti", "Ti", "Ti", "Ti", "Si", "Ga", "Ga", "Ti", "Ga", "Sb", "Sb", "Sb", "Sb", "Ga", "Ga", "Ga", "Ga", "Sb", "Sb", "Sb", "Sb", "Ga", "Ga", "Ga", "Ga", "Sb", "Sb", "Sb", "Sb", "Ga", "Ga", "Ga", "Ga", "Sb", "Sb", "Sb", "Sb", "Ga", "Ga", "Ga", "Ga", "Sb", "Sb", "Sb", "Sb", "Ga", "Ga", "Ga", "Ga", "Sb", "Sb", "Sb", "Sb", "Ga", "Ga", "Ga", "Ga", "Sb", "Sb", "Sb", "Sb", "Ga", "Ga", "Ga", "Ga", "Sb", "Sb", "Sb", "Sb", "Ti", "Ti", "Ti", "Ti", "Si", "Si", "Si", "Si", "Si", "Si", "Si", "Si", "Ti", "Ti", "Ti", "Ti", "Si", "Si", "Si", "Si", "Si", "Si", "Si", "Si", "Ti", "Ti", "Ti", "Ti", "Si", "Si", "Si", "Si", "Si", "Si", "Si", "Si", "Ti", "Ti", "Ti", "Ti", "Si", "Si", "Si", "Si", "Si", "Si", "Si", "Si"], "cartesian_positions_angstrom": [[-10.169, -5.56, -15.189], [-3.686, -1.229, -15.142], [-12.368, -7.963, -14.508], [-5.84, -3.611, -14.5], [-1.511, -2.885, -14.46], [-7.966, -7.286, -14.402], [-3.838, -5.275, -13.875], [-5.967, -0.896, -13.827], [-1.514, -0.382, -13.618], [-8.041, -4.549, -13.639], [-10.166, -7.17, -13.171], [-3.596, -2.683, -13.115], [-8.216, -1.995, -12.876], [-5.924, -6.478, -12.69], [-10.366, -4.518, -12.494], [-3.77, -0.101, -12.382], [-3.462, -6.837, -11.925], [-5.785, -2.187, -11.695], [-8.435, -6.134, -11.722], [-4.228, -4.418, -11.418], [-1.814, -2.048, -11.365], [-6.635, -4.488, -10.236], [-11.082, -8.713, -10.179], [-6.541, -8.402, -10.04], [-10.673, -4.367, -9.771], [-8.801, -8.662, -8.594], [-4.414, -4.362, -8.49], [-8.716, 0.004, -8.443], [-8.51, -4.331, -8.258], [-4.347, -6.498, -6.906], [-8.676, -6.576, -6.896], [-8.67, -2.119, -6.866], [-4.367, -2.158, -6.976], [-6.504, -2.168, -5.366], [-2.168, -2.168, -5.366], [-6.504, -6.504, -5.366], [-10.84, -6.504, -5.366], [-6.504, 0.0, -3.833], [-2.168, 0.0, -3.833], [-6.504, -4.336, -3.833], [-10.84, -4.336, -3.833], [-4.336, -4.336, -2.3], [-8.672, -4.336, -2.3], [0.0, 0.0, -2.3], [-4.336, 0.0, -2.3], [-4.336, -2.168, -0.766], [-8.672, -2.168, -0.766], [-4.336, -6.504, -0.766], [-8.672, -6.504, -0.766], [-10.84, -6.504, 0.766], [-6.504, -6.504, 0.766], [-6.504, -2.168, 0.766], [-2.168, -2.168, 0.766], [-10.84, -4.336, 2.3], [-6.504, -4.336, 2.3], [-6.504, 0.0, 2.3], [-2.168, 0.0, 2.3], [-4.336, 0.0, 3.833], [0.0, 0.0, 3.833], [-4.336, -4.336, 3.833], [-8.672, -4.336, 3.833], [-8.672, -6.504, 5.366], [-4.336, -6.504, 5.366], [-4.336, -2.168, 5.366], [-8.672, -2.168, 5.366], [-2.185, -2.194, 6.893], [-6.512, -2.143, 6.923], [-10.821, -6.528, 6.884], [-6.505, -6.466, 6.93], [-2.256, -4.383, 8.401], [-2.053, -0.01, 8.411], [-10.718, -8.646, 8.492], [-6.662, -4.275, 8.504], [-12.905, -8.524, 10.034], [-4.453, -4.332, 9.99], [-8.859, -4.136, 10.098], [-4.161, -0.036, 10.048], [-9.503, -6.519, 11.483], [-5.263, -6.492, 11.56], [-3.218, -2.436, 11.557], [-7.765, -1.732, 11.809], [-7.499, -8.369, 12.744], [-9.593, -3.937, 12.744], [-11.694, -6.423, 13.225], [-5.363, -2.052, 13.254], [-7.666, -5.702, 13.399], [-1.106, -1.296, 13.474], [-3.228, -3.836, 13.938], [-9.729, -8.123, 13.949], [-5.228, -7.557, 14.174], [-7.437, -3.286, 14.216], [-3.258, -1.192, 14.779], [-9.704, -5.539, 14.767], [-7.539, -0.509, 14.878], [-5.364, -4.835, 14.897], [-7.546, -7.214, 15.449], [-9.744, -2.889, 15.476], [-5.397, -2.128, 15.757], [-3.21, -6.448, 15.733], [-7.545, -4.556, 16.316], [-1.041, -0.206, 16.298], [-9.756, -8.182, 16.458], [-3.261, -3.855, 16.479], [-7.596, -1.916, 17.019], [-5.403, -6.254, 17.01], [-9.759, -5.494, 17.298], [-3.26, -1.158, 17.296], [-5.451, -3.584, 17.838], [-11.942, -7.909, 17.819], [-7.617, -7.134, 18.023], [-9.792, -2.82, 18.03], [-5.492, -0.872, 18.578], [-3.307, -5.223, 18.587], [-7.622, -4.567, 18.82], [-1.102, -0.21, 18.805], [-9.803, -6.972, 19.363], [-3.297, -2.643, 19.353], [-7.65, -1.872, 19.582], [-5.481, -6.2, 19.573], [-7.664, -8.631, 20.072], [-9.822, -4.269, 20.121], [-5.516, -3.528, 20.402], [-12.018, -7.864, 20.384], [-7.681, -5.911, 20.94], [-1.164, -1.6, 20.919], [-5.545, -0.903, 21.105], [-3.371, -5.241, 21.098], [-7.706, -3.304, 21.73], [-5.533, -7.633, 21.658]]}}, {"contact_face": "(100)", "contact_strains_percent": [5.4, 1.8], "area_angstrom2": 37.6, "formula": "Ga16Sb17Si20Ti13", "electron_barrier_eV": 0.37, "hole_barrier_eV": 0.17, "interface_energy_J_per_m2": 1.17, "k_mesh": [4, 4, 1], "largest_force_eV_per_angstrom": 0.112, "relaxation_settled": true, "thickest_mixed_layer_angstrom": 1.2, "contact_atoms": 33, "contact_atoms_over_3.6_angstrom_from_the_semiconductors": 17, "structure_from_the_learned_potential": {"lattice_angstrom": [[4.336, 4.336, 0.0], [-4.336, 4.336, 0.0], [2.223, 1.146, 38.344]], "species": ["Si", "Si", "Ti", "Si", "Ti", "Si", "Si", "Ti", "Sb", "Ti", "Sb", "Sb", "Ga", "Ga", "Sb", "Sb", "Ga", "Ga", "Sb", "Sb", "Ga", "Ga", "Sb", "Sb", "Ga", "Ga", "Sb", "Sb", "Ga", "Ga", "Sb", "Sb", "Ga", "Ga", "Sb", "Sb", "Ga", "Ga", "Sb", "Sb", "Ga", "Ti", "Ti", "Ga", "Si", "Si", "Si", "Ti", "Ti", "Si", "Si", "Ti", "Si", "Si", "Si", "Ti", "Si", "Ti", "Si", "Si", "Si", "Ti", "Si", "Ti", "Si", "Si"], "cartesian_positions_angstrom": [[0.884, 2.368, -14.631], [-0.79, 6.672, -14.617], [-2.097, 2.343, -14.539], [-2.905, 4.58, -13.477], [-0.023, 4.484, -13.462], [3.042, 4.472, -13.4], [-0.437, 2.376, -12.27], [2.227, 2.338, -12.212], [0.767, 6.48, -11.866], [0.144, 0.276, -11.096], [-1.53, 4.396, -10.551], [2.012, 4.29, -10.115], [-4.211, 4.299, -8.532], [0.022, 4.326, -8.372], [0.001, 2.112, -6.922], [0.003, 6.532, -6.909], [-2.168, 2.168, -5.366], [2.168, 2.168, -5.366], [-2.168, 4.336, -3.833], [2.168, 4.336, -3.833], [0.0, 0.0, -2.3], [0.0, 4.336, -2.3], [0.0, 2.168, -0.766], [0.0, 6.504, -0.766], [-2.168, 2.168, 0.766], [2.168, 2.168, 0.766], [-2.168, 4.336, 2.3], [2.168, 4.336, 2.3], [0.0, 0.0, 3.833], [0.0, 4.336, 3.833], [0.0, 2.168, 5.366], [0.0, 6.504, 5.366], [-2.167, 2.16, 6.9], [2.166, 2.176, 6.907], [-2.183, 4.331, 8.425], [2.181, 4.339, 8.456], [-0.017, 4.379, 9.944], [0.014, 8.638, 10.013], [0.075, 2.222, 11.532], [-0.047, 6.484, 11.602], [2.192, 5.966, 12.946], [-2.166, 5.594, 13.16], [0.081, 3.465, 14.238], [2.874, 3.444, 14.351], [-2.6, 3.568, 14.526], [-0.59, 5.623, 15.403], [0.762, 1.362, 15.444], [2.264, 5.68, 15.564], [0.115, 7.824, 16.658], [1.444, 3.499, 16.668], [-1.2, 3.502, 16.681], [-2.06, 5.673, 17.817], [0.932, 5.671, 17.863], [-0.729, 1.321, 17.868], [-2.864, 3.511, 19.019], [0.118, 3.496, 19.036], [3.088, 3.484, 19.027], [2.279, 5.666, 20.211], [0.927, 1.33, 20.202], [-0.714, 5.662, 20.206], [1.472, 3.485, 21.393], [0.112, 7.837, 21.371], [-1.248, 3.505, 21.396], [-2.069, 5.658, 22.571], [0.914, 5.645, 22.54], [-0.706, 1.346, 22.567]]}, "structure_relaxed_in_r2scan": {"lattice_angstrom": [[4.336, 4.336, 0.0], [-4.336, 4.336, 0.0], [2.252, 1.161, 38.301]], "species": ["Si", "Si", "Ti", "Si", "Ti", "Si", "Si", "Ti", "Sb", "Ti", "Sb", "Sb", "Ga", "Ga", "Sb", "Sb", "Ga", "Ga", "Sb", "Sb", "Ga", "Ga", "Sb", "Sb", "Ga", "Ga", "Sb", "Sb", "Ga", "Ga", "Sb", "Sb", "Ga", "Ga", "Sb", "Sb", "Ga", "Ga", "Sb", "Sb", "Ga", "Ti", "Ti", "Ga", "Si", "Si", "Si", "Ti", "Ti", "Si", "Si", "Ti", "Si", "Si", "Si", "Ti", "Si", "Ti", "Si", "Si", "Si", "Ti", "Si", "Ti", "Si", "Si"], "cartesian_positions_angstrom": [[0.846, 2.368, -14.62], [-0.816, 6.653, -14.612], [-2.103, 2.333, -14.486], [-2.928, 4.587, -13.475], [-0.039, 4.476, -13.433], [3.068, 4.446, -13.401], [-0.502, 2.364, -12.27], [2.181, 2.334, -12.154], [0.734, 6.493, -11.885], [0.135, 0.28, -11.101], [-1.562, 4.399, -10.483], [2.025, 4.291, -10.106], [-4.18, 4.312, -8.52], [0.051, 4.329, -8.36], [0.01, 2.118, -6.91], [0.007, 6.533, -6.904], [-2.168, 2.168, -5.366], [2.168, 2.168, -5.366], [-2.168, 4.336, -3.833], [2.168, 4.336, -3.833], [0.0, 0.0, -2.3], [0.0, 4.336, -2.3], [0.0, 2.168, -0.766], [0.0, 6.504, -0.766], [-2.168, 2.168, 0.766], [2.168, 2.168, 0.766], [-2.168, 4.336, 2.3], [2.168, 4.336, 2.3], [0.0, 0.0, 3.833], [0.0, 4.336, 3.833], [0.0, 2.168, 5.366], [0.0, 6.504, 5.366], [-2.166, 2.148, 6.891], [2.167, 2.157, 6.896], [-2.184, 4.312, 8.41], [2.196, 4.319, 8.436], [-0.007, 4.339, 9.902], [0.025, 8.581, 10.01], [0.034, 2.19, 11.497], [-0.049, 6.404, 11.58], [2.191, 5.976, 12.978], [-2.231, 5.667, 13.148], [0.063, 3.474, 14.231], [2.841, 3.484, 14.348], [-2.566, 3.621, 14.551], [-0.581, 5.631, 15.398], [0.761, 1.39, 15.447], [2.264, 5.708, 15.565], [0.128, 7.834, 16.623], [1.441, 3.52, 16.666], [-1.183, 3.523, 16.684], [-2.04, 5.688, 17.798], [0.907, 5.693, 17.873], [-0.679, 1.33, 17.869], [-2.792, 3.528, 19.014], [0.12, 3.512, 19.028], [3.037, 3.502, 19.017], [2.282, 5.681, 20.205], [0.884, 1.346, 20.188], [-0.659, 5.678, 20.198], [1.52, 3.497, 21.368], [0.124, 7.846, 21.357], [-1.3, 3.517, 21.389], [-2.078, 5.675, 22.566], [0.886, 5.658, 22.518], [-0.651, 1.358, 22.542]]}}, {"contact_face": "(131)", "contact_strains_percent": [4.9, -2.0], "area_angstrom2": 75.2, "formula": "Ga27Sb28Si45Ti25", "electron_barrier_eV": 0.37, "hole_barrier_eV": 0.17, "interface_energy_J_per_m2": 1.31, "k_mesh": [4, 4, 1], "largest_force_eV_per_angstrom": 0.107, "relaxation_settled": true, "thickest_mixed_layer_angstrom": 0.3, "contact_atoms": 70, "contact_atoms_over_3.6_angstrom_from_the_semiconductors": 42, "structure_from_the_learned_potential": {"lattice_angstrom": [[-8.672, 0.0, 0.0], [-4.336, -8.672, 0.0], [-3.433, -3.082, 34.594]], "species": ["Si", "Si", "Ti", "Si", "Si", "Ti", "Si", "Si", "Ti", "Ti", "Si", "Si", "Si", "Si", "Si", "Ti", "Ti", "Si", "Si", "Si", "Si", "Ti", "Ti", "Sb", "Sb", "Ti", "Sb", "Sb", "Ga", "Ga", "Ga", "Ga", "Sb", "Sb", "Sb", "Sb", "Ga", "Ga", "Ga", "Ga", "Sb", "Sb", "Sb", "Sb", "Ga", "Ga", "Ga", "Ga", "Sb", "Sb", "Sb", "Sb", "Ga", "Ga", "Ga", "Ga", "Sb", "Sb", "Sb", "Sb", "Ga", "Ga", "Ga", "Ga", "Sb", "Sb", "Sb", "Sb", "Ga", "Ga", "Ga", "Ga", "Sb", "Sb", "Sb", "Sb", "Ga", "Ga", "Ga", "Ti", "Si", "Ti", "Si", "Ti", "Ti", "Si", "Si", "Si", "Si", "Si", "Ti", "Ti", "Si", "Si", "Si", "Si", "Si", "Ti", "Ti", "Si", "Si", "Si", "Si", "Ti", "Ti", "Si", "Si", "Si", "Si", "Ti", "Ti", "Si", "Si", "Si", "Si", "Ti", "Ti", "Si", "Si", "Si", "Si", "Ti", "Ti", "Si", "Si"], "cartesian_positions_angstrom": [[-4.746, -2.762, -14.875], [-7.011, -7.101, -14.805], [-7.722, -2.753, -14.734], [-4.161, -7.087, -14.758], [-1.902, -2.784, -14.716], [-9.897, -7.112, -14.678], [-2.703, -5.096, -14.23], [-0.506, -0.748, -14.185], [-5.619, -5.059, -14.194], [-3.363, -0.758, -14.136], [-8.394, -5.116, -14.103], [-6.255, -0.771, -14.054], [-5.882, -2.873, -12.718], [-11.631, -7.681, -12.652], [-9.251, -3.37, -12.566], [-5.616, -7.687, -12.5], [-3.31, -3.393, -12.523], [-8.384, -7.676, -12.446], [-7.142, -5.634, -12.049], [-4.368, -5.576, -12.028], [-1.903, -1.405, -11.984], [-10.007, -5.785, -11.966], [-7.792, -1.399, -11.817], [-10.058, -8.47, -10.44], [-7.066, -3.808, -10.16], [-3.704, -6.987, -10.101], [-2.485, -4.31, -9.886], [-6.065, -8.591, -9.856], [-4.795, -4.317, -8.611], [-8.136, -0.222, -8.407], [-8.952, -4.332, -8.402], [-8.396, -8.696, -8.385], [-4.345, -6.506, -6.995], [-8.664, -6.507, -6.908], [-8.657, -2.222, -6.83], [-4.348, -2.226, -6.932], [-6.504, -2.168, -5.366], [-2.168, -2.168, -5.366], [-6.504, -6.504, -5.366], [-10.84, -6.504, -5.366], [-6.504, 0.0, -3.833], [-2.168, 0.0, -3.833], [-6.504, -4.336, -3.833], [-10.84, -4.336, -3.833], [-4.336, -4.336, -2.3], [-8.672, -4.336, -2.3], [0.0, 0.0, -2.3], [-4.336, 0.0, -2.3], [-4.336, -2.168, -0.766], [-8.672, -2.168, -0.766], [-4.336, -6.504, -0.766], [-8.672, -6.504, -0.766], [-10.84, -6.504, 0.766], [-6.504, -6.504, 0.766], [-6.504, -2.168, 0.766], [-2.168, -2.168, 0.766], [-10.84, -4.336, 2.3], [-6.504, -4.336, 2.3], [-6.504, 0.0, 2.3], [-2.168, 0.0, 2.3], [-4.336, 0.0, 3.833], [0.0, 0.0, 3.833], [-4.336, -4.336, 3.833], [-8.672, -4.336, 3.833], [-8.672, -6.504, 5.366], [-4.336, -6.504, 5.366], [-4.336, -2.168, 5.366], [-8.672, -2.168, 5.366], [-2.146, -2.213, 6.982], [-6.504, -2.18, 6.875], [-10.832, -6.68, 6.916], [-6.528, -6.574, 6.871], [-6.699, -4.346, 8.333], [-10.558, -4.505, 8.422], [-6.21, -8.63, 8.506], [-11.289, -8.764, 8.591], [-4.36, -5.188, 9.409], [-7.76, -7.73, 10.438], [-8.132, -3.356, 10.536], [-4.537, -7.684, 10.661], [-10.406, -7.628, 10.814], [-2.498, -3.363, 10.834], [-5.279, -3.372, 10.926], [-9.062, -5.634, 11.314], [-6.773, -1.283, 11.337], [-3.926, -1.388, 11.357], [-0.877, -1.371, 11.363], [-6.214, -5.871, 11.395], [-3.078, -5.733, 11.538], [-6.133, -8.284, 12.839], [-8.984, -8.322, 12.977], [-6.785, -3.993, 12.991], [-3.977, -3.952, 13.017], [-9.662, -3.976, 13.052], [-11.854, -8.308, 13.045], [-8.263, -1.954, 13.509], [-10.4, -6.303, 13.606], [-2.455, -1.973, 13.574], [-4.65, -6.333, 13.6], [-5.381, -1.961, 13.619], [-7.545, -6.327, 13.62], [-6.11, -0.259, 15.284], [-8.27, -4.594, 15.27], [-2.475, -4.573, 15.307], [-0.318, -0.24, 15.273], [-3.179, -0.274, 15.295], [-5.348, -4.6, 15.315], [-6.118, -6.918, 15.822], [-3.929, -2.582, 15.852], [-6.82, -2.611, 15.871], [-8.98, -6.953, 15.866], [-11.862, -6.929, 15.889], [-9.676, -2.596, 15.88], [-1.751, -0.908, 17.548], [-3.937, -5.221, 17.548], [-6.812, -5.202, 17.559], [-4.66, -0.873, 17.562], [-7.537, -0.898, 17.588], [-9.685, -5.236, 17.594], [-10.469, -7.546, 18.113], [-8.284, -3.207, 18.141], [-2.464, -3.252, 18.169], [-4.656, -7.577, 18.121], [-7.495, -7.584, 18.122], [-5.349, -3.23, 18.166]]}, "structure_relaxed_in_r2scan": {"lattice_angstrom": [[-8.672, 0.0, 0.0], [-4.336, -8.672, 0.0], [-3.381, -3.067, 34.65]], "species": ["Si", "Si", "Ti", "Si", "Si", "Ti", "Si", "Si", "Ti", "Ti", "Si", "Si", "Si", "Si", "Si", "Ti", "Ti", "Si", "Si", "Si", "Si", "Ti", "Ti", "Sb", "Sb", "Ti", "Sb", "Sb", "Ga", "Ga", "Ga", "Ga", "Sb", "Sb", "Sb", "Sb", "Ga", "Ga", "Ga", "Ga", "Sb", "Sb", "Sb", "Sb", "Ga", "Ga", "Ga", "Ga", "Sb", "Sb", "Sb", "Sb", "Ga", "Ga", "Ga", "Ga", "Sb", "Sb", "Sb", "Sb", "Ga", "Ga", "Ga", "Ga", "Sb", "Sb", "Sb", "Sb", "Ga", "Ga", "Ga", "Ga", "Sb", "Sb", "Sb", "Sb", "Ga", "Ga", "Ga", "Ti", "Si", "Ti", "Si", "Ti", "Ti", "Si", "Si", "Si", "Si", "Si", "Ti", "Ti", "Si", "Si", "Si", "Si", "Si", "Ti", "Ti", "Si", "Si", "Si", "Si", "Ti", "Ti", "Si", "Si", "Si", "Si", "Ti", "Ti", "Si", "Si", "Si", "Si", "Ti", "Ti", "Si", "Si", "Si", "Si", "Ti", "Ti", "Si", "Si"], "cartesian_positions_angstrom": [[-4.771, -2.772, -14.906], [-7.019, -7.124, -14.827], [-7.729, -2.766, -14.744], [-4.165, -7.094, -14.791], [-1.896, -2.805, -14.732], [-9.911, -7.114, -14.7], [-2.73, -5.104, -14.264], [-0.507, -0.778, -14.179], [-5.633, -5.071, -14.243], [-3.355, -0.786, -14.143], [-8.405, -5.128, -14.129], [-6.256, -0.784, -14.101], [-5.858, -2.901, -12.759], [-11.612, -7.713, -12.684], [-9.215, -3.389, -12.555], [-5.637, -7.714, -12.536], [-3.289, -3.415, -12.525], [-8.366, -7.641, -12.484], [-7.066, -5.635, -12.074], [-4.323, -5.625, -12.098], [-1.895, -1.446, -11.947], [-10.034, -5.789, -12.022], [-7.774, -1.408, -11.854], [-9.962, -8.531, -10.502], [-7.037, -3.832, -10.155], [-3.554, -7.031, -10.197], [-2.491, -4.367, -9.897], [-6.027, -8.591, -9.868], [-4.801, -4.316, -8.554], [-8.104, -0.192, -8.372], [-8.962, -4.327, -8.4], [-8.342, -8.677, -8.411], [-4.359, -6.504, -6.971], [-8.666, -6.503, -6.911], [-8.661, -2.217, -6.836], [-4.345, -2.198, -6.936], [-6.504, -2.168, -5.366], [-2.168, -2.168, -5.366], [-6.504, -6.504, -5.366], [-10.84, -6.504, -5.366], [-6.504, 0.0, -3.833], [-2.168, 0.0, -3.833], [-6.504, -4.336, -3.833], [-10.84, -4.336, -3.833], [-4.336, -4.336, -2.3], [-8.672, -4.336, -2.3], [0.0, 0.0, -2.3], [-4.336, 0.0, -2.3], [-4.336, -2.168, -0.766], [-8.672, -2.168, -0.766], [-4.336, -6.504, -0.766], [-8.672, -6.504, -0.766], [-10.84, -6.504, 0.766], [-6.504, -6.504, 0.766], [-6.504, -2.168, 0.766], [-2.168, -2.168, 0.766], [-10.84, -4.336, 2.3], [-6.504, -4.336, 2.3], [-6.504, 0.0, 2.3], [-2.168, 0.0, 2.3], [-4.336, 0.0, 3.833], [0.0, 0.0, 3.833], [-4.336, -4.336, 3.833], [-8.672, -4.336, 3.833], [-8.672, -6.504, 5.366], [-4.336, -6.504, 5.366], [-4.336, -2.168, 5.366], [-8.672, -2.168, 5.366], [-2.163, -2.164, 6.967], [-6.506, -2.192, 6.894], [-10.838, -6.692, 6.926], [-6.525, -6.594, 6.846], [-6.802, -4.386, 8.326], [-10.648, -4.465, 8.378], [-6.214, -8.601, 8.514], [-11.227, -8.785, 8.617], [-4.435, -5.172, 9.421], [-7.768, -7.752, 10.449], [-8.132, -3.309, 10.579], [-4.489, -7.673, 10.725], [-10.38, -7.61, 10.854], [-2.457, -3.356, 10.816], [-5.306, -3.325, 10.89], [-8.995, -5.62, 11.313], [-6.741, -1.236, 11.364], [-3.903, -1.387, 11.382], [-0.904, -1.338, 11.391], [-6.203, -5.854, 11.384], [-3.048, -5.713, 11.515], [-6.085, -8.295, 12.947], [-8.951, -8.322, 13.0], [-6.77, -3.989, 13.008], [-3.959, -3.936, 13.012], [-9.632, -3.996, 13.065], [-11.855, -8.319, 13.079], [-8.239, -1.961, 13.552], [-10.391, -6.306, 13.602], [-2.427, -1.983, 13.592], [-4.62, -6.316, 13.589], [-5.354, -1.961, 13.642], [-7.511, -6.324, 13.619], [-6.087, -0.261, 15.315], [-8.234, -4.596, 15.301], [-2.439, -4.585, 15.304], [-0.288, -0.255, 15.31], [-3.166, -0.284, 15.323], [-5.32, -4.602, 15.319], [-6.094, -6.915, 15.832], [-3.9, -2.594, 15.885], [-6.78, -2.608, 15.912], [-8.959, -6.943, 15.881], [-11.855, -6.921, 15.887], [-9.652, -2.608, 15.909], [-1.722, -0.911, 17.568], [-3.884, -5.226, 17.577], [-6.774, -5.213, 17.588], [-4.635, -0.878, 17.585], [-7.505, -0.881, 17.612], [-9.643, -5.231, 17.611], [-10.437, -7.538, 18.136], [-8.231, -3.198, 18.168], [-2.428, -3.243, 18.203], [-4.644, -7.562, 18.128], [-7.474, -7.584, 18.13], [-5.309, -3.235, 18.166]]}}], "notes_on_the_results": {"notes": ["at electron barriers under 0.20 eV the Fermi level is inside r²SCAN's own conduction band, whose electrons may hold the barrier up", "the search could add or remove atoms at the chemical potentials given, as if from a reservoir, and the interface energy includes what that gained; had the two crystals been their only source, with pure elements left over, the same cells would give 1.64 J/m², or less if those elements reacted in turn", "the calculated gap is 0.2 to 0.4 eV narrower than the measured one"]}, "run_times": ["structure search with the learned potential PET-MAD, 3 runs (66 to 129 atoms): 528 to 990 s each on 16 vCPUs (AMD EPYC).", "r²SCAN relaxation in our DFT code, 3 runs (66 to 129 atoms): 45 to 191 s each on 16 vCPUs (AMD EPYC).", "r²SCAN single point in our DFT code (129 atoms): 514 s on 16 vCPUs (AMD EPYC).", "r²SCAN single point in our DFT code, 2 runs (66 to 125 atoms): 36 to 156 s each on 16 vCPUs (AMD EPYC)."]}